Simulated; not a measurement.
{"formula": "Ni2Sb3As", "space_group": "Pm", "property": "plasma frequency and Fermi velocity", "method": {"name": "r²SCAN", "program": "The DFT code and BoltzTraP2 26.3.1", "known_error": "In our tests on 28 metals, its plasma frequencies missed the measured ones by 13% in the median and were mostly too high, most of all in the magnets Fe and FeSn, at 1.7 and 2.6 times the measured."}, "notes": ["BoltzTraP2 interpolated the bands from 1241 irreducible k-points. The sums over the Fermi surface are at 300 K, without spin–orbit coupling. The plasma frequency is Drude's, unscreened. All electrons are taken to have one mean free path λ, which isn't calculated. Correlations that make electrons heavier are left out."], "structure": {"cell": {"a": 5.061, "b": 3.808, "c": 6.193, "beta": 91.3}, "sites": [["Ni", "1a", 0, 0, 0], ["Ni", "1b", 0.4735, 0.5, 0.4818], ["Sb", "1a", 0.2005, 0, 0.6338], ["Sb", "1a", 0.7571, 0, 0.3466], ["Sb", "1b", 0.6925, 0.5, 0.8636], ["As", "1b", 0.2665, 0.5, 0.129]], "relaxed_in": "r²SCAN", "starting_structure": "a calculated one from the Open Quantum Materials Database"}, "values": {"plasma_frequency_eV": 4.53, "rms_fermi_velocity_1e5_m_per_s": 6.22, "resistivity_times_mean_free_path_1e-16_ohm_m2": 15.8, "lowest_plasma_frequency_eV": 3.95, "highest_plasma_frequency_eV": 5.17, "resistivity_times_mean_free_path_along_best_axis_1e-16_ohm_m2": 12.9, "resistivity_times_mean_free_path_along_worst_axis_1e-16_ohm_m2": 20.3}, "ground_state": {"method": "r²SCAN", "program": "dft", "energy_above_hull_meV_per_atom": 21, "magnetic_order": "none"}, "notes_on_the_results": {"notes": ["The plasma frequency is 5.17 eV along b, 4.40 at 9° from [101] and 3.95 at 3° from [10−1], with a root mean square of 4.53. On their own k-mesh, these sums have 0.41 states per eV and atom at the Fermi level.", "The resistivity times λ is 12.9 × 10⁻¹⁶ Ω m² along b, 15.9 at 7° from [101] and 20.3 at 4° from [10−1], with a harmonic mean of 15.8."]}, "run_times": {"this_property": ["r²SCAN single point with band energies (6 atoms, 360 k-points, bands at 180 k-points): 31 s on 4 vCPUs (AMD EPYC).", "r²SCAN single point with band energies, 4 runs (6 atoms, 360 k-points): from 19 s to 30 s (both of those: bands at 320 k-points) on 16 vCPUs, summing to 1.7 min.", "BoltzTraP2, band interpolation and Boltzmann transport, 3 runs (6 atoms, 6 bands): from 8 s (180 irreducible k-points) to 22 s (1,241 irreducible k-points) on 4 vCPUs (Intel Xeon), summing to 38 s.", "Together these used 31 vCPU-minutes."]}}